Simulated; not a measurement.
{"material": "amorphous Ta₅₉Ga₂₉Hf₁₂ oxide", "family": "optical oxide films and glasses", "design": {"base": "Ta", "second": "Hf", "second_percent": 12, "third": "Ga", "third_percent": 29, "fourth": null, "fourth_percent": 0}, "nominal_atomic_percent": {"Ga": 9.21, "Hf": 3.81, "O": 68.25, "Ta": 18.73}, "method": "One cell of this glass, which learned potentials quenched from the melt and DFT then relaxed. One cell's values scatter about the glass's. Springs kept the hot anions from pairing. So fast a quench leaves more disorder than a real glass has, and the composition may really crystallise or unmix. VASP then calculated the cells in r²SCAN+rVV10 at one k-point, without spin. A cell counts as relaxed if no force is over 0.15 eV/Å. A learned potential proposes how the ions follow a strain or a field, and directions in which it slides are pinned. That can leave one cell's modulus a fifth too high. The moduli are Voigt's averages, an upper bound. Neighbours are counted within 1.32 times the cation's usual distance to its three nearest anions, and their means are over the cations. The mean bond length averages each kind of bond's median. The formation energy is from the elements' crystals and molecules, whose runs had their own cutoff and k-meshes, with no correction. The electrons' responses are plain r²SCAN's. The spectrum is of independent electrons on a finer mesh, with the empty bands raised by HSE06's shift. Tauc's line is fitted where α is 30,000 to 200,000 per cm, and no gap is given where it ends well below the cells' lowest transitions. The index is at 633 nm, from ε∞ in a finite field, with that spectrum's dispersion.", "check_against_measurements": {"summary": "Against measurements on dense films and bulk glasses of oxides and oxynitrides, this method's mean error, and its root-mean-square error in a change, were: density 1% low and 5% (45 cases); Young's modulus 18% low and 21% (29 cases); index 1% high and 3% (34 cases); dielectric constant κ 3% low and 37% (76 cases); Tauc gap 13% low and 23% (31 cases, and 1 with no value). Over amorphous materials of all sorts, they were 1% high and 2% for 50 bond lengths, and 1% high and 13% for 53 coordination numbers. No formation energy or thermal conductivity was compared.", "properties": {"density": {"bar": "met", "least_change_taken_as_resolved": "12%"}, "Young's modulus": {"bar": "missed, with an error in a change of 21% (23% among films), against a bar of 11% and 64% for predicting no change", "least_change_taken_as_resolved": "26%"}, "refractive index": {"bar": "missed, with an error in a change of 4.1% among films, against a bar of 3.5% and 19% for predicting no change", "least_change_taken_as_resolved": "7%"}, "dielectric constant κ": {"bar": "missed, with an error in a change of 37% (45% among films), against a bar of 15% and 90% for predicting no change", "least_change_taken_as_resolved": "57%"}, "Tauc gap": {"bar": "missed, with an error in a change of 23%, against a bar of 9% and 39% for predicting no change", "least_change_taken_as_resolved": "26%"}, "mean bond length": {"bar": "missed, with an error in a change of 2.7% among films, against a bar of 2% and 22% for predicting no change", "least_change_taken_as_resolved": "4%"}, "mean coordination number": {"bar": "missed, with an error in a change of 13% (15% among films), against a bar of 10% and 69% for predicting no change", "least_change_taken_as_resolved": "17%"}}}, "atoms_in_the_cell": {"Ga": 9, "Hf": 4, "O": 69, "Ta": 19}, "density_g_per_cm3": 7.402, "youngs_modulus_gpa": 108.758, "mean_coordination": 5.688, "mean_bond_length_angstrom": 1.978, "formation_energy_ev_per_atom": -2.884, "bulk_modulus_gpa": 79.706, "shear_modulus_gpa": 42.731, "failures": [], "structure_from_the_learned_potential": {"cubic_cell_side_angstrom": 11.225, "positions_angstrom": {"Ga": [[10.866, 4.933, 10.167], [1.782, 4.923, 8.158], [1.03, 3.944, 5.245], [5.728, 7.894, 8.724], [8.495, 2.463, 2.17], [0.777, 6.999, 0.94], [2.918, 3.751, 10.569], [6.923, 9.609, 6.813], [10.809, 4.128, 2.202]], "Hf": [[11.13, 9.94, 8.265], [2.717, 4.931, 2.954], [3.701, 11.139, 1.968], [1.979, 0.448, 9.966]], "O": [[1.073, 3.493, 3.372], [3.565, 4.5, 8.724], [4.894, 1.392, 1.192], [2.518, 9.734, 2.927], [9.634, 9.663, 7.034], [8.637, 1.662, 0.526], [2.364, 7.52, 0.197], [5.653, 8.152, 4.032], [6.889, 3.515, 1.622], [4.927, 4.767, 2.534], [7.061, 10.329, 5.066], [0.715, 8.155, 3.975], [7.948, 6.766, 3.431], [10.04, 10.17, 10.058], [0.193, 10.981, 4.378], [4.918, 10.824, 3.561], [5.151, 2.266, 3.765], [2.047, 6.339, 7.081], [6.425, 2.753, 8.901], [10.315, 2.262, 2.71], [5.203, 8.861, 7.122], [0.189, 11.126, 1.929], [6.394, 6.523, 1.378], [6.441, 1.783, 5.918], [9.571, 3.722, 9.313], [3.345, 10.464, 8.771], [3.216, 6.876, 2.894], [8.912, 1.233, 8.986], [3.477, 7.932, 8.695], [3.091, 8.311, 5.361], [1.292, 9.451, 9.823], [7.48, 8.402, 8.252], [4.629, 8.964, 1.641], [4.944, 3.907, 10.774], [9.352, 9.294, 3.563], [10.557, 3.695, 0.364], [5.644, 4.422, 6.918], [1.479, 5.693, 4.648], [8.63, 2.829, 6.908], [1.546, 3.405, 7.03], [11.103, 5.247, 8.253], [5.992, 6.129, 9.145], [7.177, 9.296, 2.138], [3.953, 2.3, 6.571], [6.576, 4.483, 4.468], [7.864, 8.102, 5.79], [6.836, 11.133, 7.782], [3.082, 10.58, 0.105], [10.22, 7.972, 8.882], [0.854, 5.549, 1.987], [7.683, 1.197, 3.209], [3.025, 3.748, 1.244], [8.034, 8.317, 11.076], [1.382, 1.788, 5.128], [8.525, 5.865, 7.35], [1.349, 8.988, 7.103], [2.911, 2.092, 9.84], [5.242, 8.62, 10.401], [10.64, 7.218, 6.198], [0.236, 1.243, 10.548], [1.509, 4.785, 10.059], [8.891, 4.37, 2.608], [3.123, 11.029, 6.231], [10.506, 4.277, 5.678], [10.598, 6.572, 10.977], [3.514, 4.198, 4.716], [10.93, 8.556, 1.23], [2.365, 1.27, 2.478], [1.083, 0.515, 8.008]], "Ta": [[2.27, 1.504, 6.701], [9.819, 2.101, 10.441], [7.563, 8.553, 3.918], [3.826, 8.473, 3.518], [6.295, 0.728, 4.275], [1.252, 7.285, 5.699], [11.123, 9.582, 3.101], [5.011, 3.234, 1.314], [0.643, 1.25, 3.22], [9.833, 8.483, 10.75], [6.268, 8.275, 0.862], [7.039, 5.175, 2.823], [3.302, 9.393, 7.17], [9.121, 7.764, 7.238], [3.064, 8.829, 10.313], [9.649, 4.396, 7.303], [5.069, 3.408, 5.349], [5.401, 4.436, 8.77], [7.448, 1.647, 7.82]]}}, "structure_relaxed_by_dft": {"cubic_cell_side_angstrom": 10.969, "positions_angstrom": {"Ga": [[10.354, 4.937, 9.899], [2.207, 4.963, 8.192], [1.279, 3.88, 5.308], [5.503, 7.508, 8.459], [8.28, 2.352, 2.237], [0.827, 6.873, 0.835], [2.177, 3.1, 10.237], [6.872, 9.432, 6.771], [10.486, 4.08, 2.209]], "Hf": [[10.568, 9.944, 6.613], [2.698, 4.737, 2.749], [3.368, 10.935, 1.988], [1.379, 10.969, 9.668]], "O": [[1.009, 3.458, 3.37], [3.619, 4.205, 9.08], [4.81, 1.083, 1.107], [2.21, 9.421, 2.86], [8.662, 10.568, 6.693], [8.575, 1.544, 0.624], [2.506, 7.121, 0.183], [5.529, 7.728, 3.805], [6.746, 3.338, 1.737], [4.778, 4.658, 2.189], [6.681, 9.994, 4.949], [0.566, 7.774, 3.887], [7.889, 6.618, 3.38], [10.327, 10.714, 10.256], [0.127, 10.604, 4.717], [4.569, 10.321, 3.497], [4.963, 2.147, 3.539], [1.579, 6.27, 7.206], [7.034, 3.091, 7.98], [9.977, 2.28, 2.997], [5.14, 8.539, 6.878], [0.151, 0.102, 2.199], [6.516, 6.493, 1.153], [6.399, 1.748, 5.582], [9.84, 3.307, 8.844], [3.097, 9.99, 8.794], [3.116, 6.68, 2.734], [8.578, 1.112, 8.961], [3.548, 7.591, 8.632], [3.027, 8.002, 5.214], [1.097, 8.887, 9.855], [7.33, 8.01, 8.136], [4.369, 8.776, 1.296], [5.51, 3.191, 10.321], [9.167, 9.135, 3.475], [10.043, 3.71, 0.35], [5.045, 4.537, 6.763], [1.65, 5.583, 4.605], [8.923, 2.286, 6.328], [1.873, 3.5, 7.076], [9.529, 5.712, 8.369], [6.051, 5.835, 9.053], [6.885, 9.251, 2.173], [4.073, 2.166, 6.527], [6.3, 4.492, 4.353], [7.782, 7.987, 5.739], [6.262, 10.946, 7.682], [2.65, 10.373, 0.199], [9.799, 8.645, 8.351], [0.849, 5.378, 1.844], [7.486, 0.905, 3.03], [3.006, 3.404, 0.928], [8.233, 8.568, 10.832], [1.246, 1.869, 5.411], [8.049, 5.447, 6.471], [1.373, 8.838, 6.794], [2.591, 1.675, 8.944], [5.343, 8.537, 10.064], [10.27, 7.661, 6.121], [0.771, 1.783, 10.6], [1.213, 4.619, 9.724], [8.65, 4.351, 2.617], [3.149, 10.807, 6.326], [10.564, 4.399, 5.989], [10.429, 6.733, 10.54], [3.373, 3.888, 4.508], [10.889, 8.493, 1.254], [2.312, 1.349, 2.864], [0.7, 0.299, 7.687]], "Ta": [[2.39, 1.562, 7.015], [9.768, 1.841, 10.278], [7.445, 8.365, 3.883], [3.78, 8.254, 3.369], [6.03, 0.604, 4.043], [1.197, 7.146, 5.591], [0.017, 9.328, 2.988], [4.959, 2.939, 1.097], [0.587, 1.362, 3.592], [10.109, 8.743, 10.21], [6.508, 8.273, 0.66], [6.837, 5.139, 2.681], [3.283, 9.115, 7.083], [8.768, 7.086, 7.222], [3.288, 8.604, 10.399], [9.167, 3.996, 7.078], [5.006, 3.313, 5.228], [5.496, 4.167, 8.579], [7.594, 1.242, 7.378]]}}, "run_times": ["melt and quench on the learned potential PET-MAD-S 1.6 (with VASP's single points, to correct its pressure), 5 runs (98 to 101 atoms): 4,827 to 8,355 s each on 4 vCPUs (Intel Xeon).", "r²SCAN+rVV10 relaxation in VASP, 6 runs (98 to 101 atoms): 719 to 5,386 s each on 16 vCPUs (AMD EPYC, Intel Xeon).", "r²SCAN response to a field in VASP, 4 runs (98 to 101 atoms): 1,887 to 3,033 s each on 16 vCPUs (AMD EPYC, Intel Xeon).", "r²SCAN response to a field in VASP (again, by damped steps, as the Born charges had missed their sum rule) (101 atoms): 4,627 s on 16 vCPUs (AMD EPYC).", "r²SCAN+rVV10 force constants in VASP, 4 runs (98 to 101 atoms): 1,134 to 1,720 s each on 16 vCPUs (AMD EPYC, Intel Xeon).", "r²SCAN+rVV10 elastic constants in VASP, 6 runs (98 to 101 atoms): 1,831 to 3,025 s each on 16 vCPUs (AMD EPYC, Intel Xeon).", "HSE06 levels in VASP, 4 runs (98 to 101 atoms): 294 to 476 s each on 16 vCPUs (AMD EPYC, Intel Xeon).", "r²SCAN optical spectrum in VASP, 4 runs (98 to 101 atoms): 563 to 952 s each on 16 vCPUs (AMD EPYC, Intel Xeon).", "melt and quench on the learned potential PET-MAD-S 1.6 (100 atoms): 7,880 s on 4 vCPUs (AMD EPYC)."]}